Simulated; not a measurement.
{"material": "amorphous Sb₅S₄₈Te₄₇", "nominal_atomic_percent": {"S": 48.0, "Sb": 5.0, "Te": 47.0}, "how_its_cells_were_made": "A learned potential (a NEP) cooled 6 melts of about 99 atoms (starting temperature 1200 K) at 0.7 K/ps, under 0.3 GPa, and another, PET-MAD, annealed them. VASP, in r²SCAN+rVV10 without spin, then relaxed each glass's atoms and volume at 0 K. The melts were cooled under a load, which was chosen to bring six trial glasses near their measured densities. So fast a quench leaves more disorder than a real glass has, and the composition may really crystallise or unmix.", "cell": "Number 3 of 6. One cell's values scatter about the glass's.", "atoms_in_the_cell": {"S": 47, "Sb": 4, "Te": 46}, "structure": {"method": "A learned potential's quench, last relaxed in r²SCAN+rVV10 by our DFT code.", "cubic_cell_side_angstrom": 14.382, "positions_angstrom": {"S": [[10.27, 0.52, 4.28], [0.89, 4.53, 1.31], [11.92, 8.73, 2.57], [5.69, 8.49, 0.88], [3.84, 4.17, 9.15], [14.24, 7.43, 13.7], [7.44, 8.26, 11.88], [6.67, 5.61, 9.19], [0.93, 7.88, 3.0], [14.13, 12.61, 7.35], [5.42, 9.38, 9.15], [3.28, 10.82, 3.69], [9.13, 11.73, 2.74], [6.07, 8.81, 4.65], [14.36, 1.57, 3.76], [8.47, 6.89, 3.36], [10.67, 7.07, 13.83], [3.0, 13.41, 6.69], [9.69, 5.69, 6.31], [6.08, 7.38, 6.15], [4.91, 11.66, 11.86], [3.83, 12.32, 2.4], [4.31, 6.38, 6.35], [8.16, 10.77, 9.66], [0.55, 10.57, 0.96], [4.29, 5.28, 1.83], [8.42, 11.56, 6.25], [10.17, 6.65, 4.46], [13.29, 5.43, 4.39], [11.81, 5.4, 11.19], [4.45, 4.55, 5.4], [3.53, 2.9, 12.76], [7.12, 11.76, 2.42], [3.8, 8.05, 9.21], [9.54, 8.63, 14.37], [0.35, 12.57, 0.8], [5.37, 3.68, 1.23], [11.25, 12.1, 0.03], [8.51, 5.47, 1.85], [2.28, 9.09, 8.32], [3.67, 8.87, 0.79], [4.82, 6.3, 12.22], [2.61, 1.1, 1.24], [1.37, 12.3, 6.14], [3.07, 8.89, 13.22], [11.67, 11.23, 5.06], [13.67, 8.86, 5.98]], "Sb": [[5.13, 4.1, 11.32], [7.57, 8.13, 9.38], [13.7, 9.94, 3.65], [13.36, 6.56, 2.06]], "Te": [[14.24, 0.69, 12.6], [2.34, 6.6, 12.8], [12.52, 13.33, 1.64], [7.77, 2.02, 10.95], [4.83, 13.53, 13.47], [7.33, 3.52, 2.73], [14.13, 2.46, 1.6], [10.9, 7.01, 7.91], [0.72, 9.6, 10.23], [9.65, 10.16, 4.6], [1.4, 12.14, 11.1], [14.11, 14.1, 9.9], [8.72, 3.28, 13.49], [10.44, 2.86, 4.32], [9.96, 11.13, 8.11], [4.87, 10.76, 5.52], [3.64, 0.87, 11.38], [2.01, 14.05, 2.92], [7.85, 13.65, 12.89], [2.78, 4.49, 3.58], [10.72, 13.27, 12.27], [5.94, 0.58, 4.36], [9.67, 0.44, 9.4], [9.55, 5.89, 11.8], [5.65, 1.42, 8.3], [11.42, 3.63, 1.85], [9.23, 9.93, 12.25], [6.74, 13.26, 8.69], [11.73, 1.83, 12.92], [8.04, 0.99, 0.72], [11.6, 9.33, 10.86], [7.28, 2.16, 6.26], [0.46, 3.59, 11.01], [11.86, 2.22, 9.53], [12.84, 4.5, 13.19], [6.67, 10.62, 0.29], [3.41, 1.15, 5.28], [8.63, 4.21, 9.22], [12.22, 14.08, 5.97], [2.22, 2.4, 9.06], [0.49, 6.89, 5.44], [13.39, 9.61, 13.26], [4.13, 12.5, 9.73], [0.78, 6.18, 9.99], [12.9, 2.17, 6.9], [13.41, 5.62, 7.79]]}}, "density": {"method": "The volume that VASP's r²SCAN+rVV10 gave after the learned potential's quench.", "known_error": "It was about 4% under the measured density in 32 chalcogenide glasses and films.", "g_per_cm3": 4.39}, "thermal_conductivity": {"method": "Calculated by the harmonic theory of Allen and Feldman, in r²SCAN+rVV10 without spin, by our plane-wave PAW DFT code. That relaxed the cell's atoms again at its volume, to 0.003 eV/Å, and found its force constants by perturbation theory, at 300 eV and Γ. They were interpolated to 4×4×4 wavevectors. The long-ranged forces of the Born charges are left out in this cell, where the filled and empty levels at that k-point, which may be a defect's, lie within 0.5 eV, and the levels there are smeared by 0.05 eV. A mode's diffusivity sums its couplings to the others by the heat flux, and we gave that sum's delta function a Gaussian's standard deviation of 0.38 meV, which is four spacings of the lower half of the modes. The modes have Bose–Einstein statistics, and the structure is frozen at every temperature. Anharmonicity, the long free paths of sound waves, any electrons' heat and a film's interfaces are left out.", "known_error": "It usually reads low, and it failed its check on changes. For about 35 chalcogenide glasses and films at room temperature, it gave a median of about 0.75 of the measured value, and 0.6 to 1.15 for eight in ten. Most bulk selenides read about 0.7, as did Ge₂Sb₂Te₅, the best-measured film, while one laboratory's films and two Te-rich glasses mostly read high. It followed the changes among bulk Ge–Ga–Se glasses, but among like tellurides it did worse than assuming none. Other temperatures are unchecked, and many such glasses soften or crystallise below 600 K.", "cautions": ["Some of these results are doubtful; see the notes after them."], "at_300_k_w_per_m_k": 0.147, "along_x_y_and_z_at_300_k_w_per_m_k": [0.15, 0.153, 0.138], "by_temperature_w_per_m_k": {"100 K": 0.137, "150 K": 0.143, "200 K": 0.145, "250 K": 0.146, "300 K": 0.147, "400 K": 0.148, "500 K": 0.148, "600 K": 0.148}, "notes_on_the_results": {"cautions": ["In this cell, some interpolated modes away from Γ are imaginary, and are left out."]}}, "run_times": ["r²SCAN+rVV10 relaxation, perturbation theory and Allen–Feldman sums in our DFT code (97 atoms): 704 s on 16 vCPUs (AMD EPYC)."]}